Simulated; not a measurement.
{"formula": "Rb2CuCl3F", "space_group": "Amm2", "property": "magnetic ground state among collinear orders", "method": {"name": "r²SCAN+rVV10", "program": "dft", "known_error": "On insulators without a U in our tests, it told rightly whether a magnet has a net moment or is an antiferromagnet in 124 of 135, missed measured ordered moments by 0.4 μB on average, and gave an order to 9 of 22 that really have none. Its competing phases and elements may have used any of our builds. Put on one zero, their energies agreed within 0.13 meV per atom in nine of ten, but about one magnetic run in fifty ended in another state."}, "notes": ["The moments are spins alone, and a site's is that within a sphere whose radius is about 0.4 of its atom's shortest bond.", "A label such as Cl1 counts that element's sites, in the structure's order.", "Without a U, the gap in r²SCAN+rVV10 of a compound with moments on an open d shell can be several times too narrow."], "caution": "Some of these results are doubtful; see the notes after them.", "structure": {"cell": {"a": 4.007, "b": 9.118, "c": 10.505}, "sites": [["Rb", "4d", 0, 0.2165, 0], ["Cu", "2b", 0.5, 0, 0.2536], ["Cl", "2b", 0.5, 0, 0.4664], ["Cl", "4e", 0.5, 0.2484, 0.2481], ["F", "2b", 0.5, 0, 0.0719]], "relaxed_in": "r²SCAN+rVV10", "starting_structure": "a calculated one, made by putting other elements into a structure from the Materials Project or the Crystallography Open Database and relaxing it with the learned potential PET-OMat"}, "values": {"magnetic_order": "antiferromagnetic", "kind_of_order_is_decided_in_this_method": true, "net_moment_μB_per_formula_unit": 0.0, "site_moments_μB": {"Cu": [0.6, -0.6], "Cl1": [0.09, -0.09], "Cl2": [0.08, -0.08], "F": [0.07, -0.07]}, "list_of_orders": [{"order": "the ground state's order (spins opposed in all of the Cu–Cu pairs at 4.01 Å and all at 6.96 Å)", "energy_meV_per_magnetic_atom": -6.0}, {"order": "spins opposed in none of the Cu–Cu pairs at 4.01 Å and all at 6.96 Å", "energy_meV_per_magnetic_atom": -5.6}, {"order": "spins opposed in all of the Cu–Cu pairs at 4.01 Å and half at 6.96 Å", "energy_meV_per_magnetic_atom": -3.8}, {"order": "spins opposed in none of the Cu–Cu pairs at 4.01 Å and half at 6.96 Å", "energy_meV_per_magnetic_atom": -3.4}, {"order": "parallel spins", "energy_meV_per_magnetic_atom": 0}]}, "ground_state": {"method": "r²SCAN+rVV10", "program": "dft", "energy_above_hull_meV_per_atom": 50}, "notes_on_the_results": {"notes": ["By their coarse meshes of k-points, the list's energies can be several meV off.", "Spins are opposed in all of the Cu–Cu pairs at 4.01 Å. The spins form alternating (102) layers, 3.2 Å apart.", "This is the lowest state found from seven collinear starts. The list's distances and energies, per Cu, are from rougher runs with fewer k-points, on the structure relaxed from parallel spins. With the full k-points, and relaxed only where that promised a gain, this state lies 6.1 meV per Cu below parallel spins. Relaxing this order promised next to no gain, so its structure is the one to which the parallel start relaxed. The list leaves out further states, from −0.4 up.", "By our own fit to the orders' energies, the couplings compete. So a non-collinear order, which this search leaves out, may be lower."]}}